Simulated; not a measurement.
{"material": "amorphous Sb₁₄Te₈₆", "family": "selector and phase-change alloys", "design": {"base": "Te", "second": "Sb", "second_percent": 14, "third": null, "third_percent": 0, "fourth": null, "fourth_percent": 0}, "nominal_atomic_percent": {"Sb": 14.0, "Te": 86.0}, "method": "One cell of this glass. A learned potential (a NEP) made a melt of about 100 atoms at 1400 K. The DFT code then cooled it on r²SCAN+rVV10's own forces, from 1200 to 300 K at 14 K/ps under 0.3 GPa, at Γ, with large-core PAW datasets, a cutoff of 300 eV, a smearing of 0.15 eV, steps of 12 fs and a loose convergence of the electrons. It then relaxed the atoms and the volume at 0 K, with its usual datasets. One cell's values scatter about the glass's. The load was chosen to bring six trial glasses near their measured densities when a learned potential cooled them. So fast a quench leaves more disorder than a real glass has, and the composition may really crystallise or unmix. The DFT code calculated the cells in r²SCAN+rVV10 at Γ, without spin. A cell counts as relaxed if no force is over 0.15 eV/Å. A learned potential proposes how the ions follow a strain or a field, and directions in which it slides are pinned. That can leave one cell's modulus a fifth too high. The moduli are Voigt's averages, an upper bound. Neighbours are counted within 0.4 Å of the sum of their covalent radii but not across four-membered rings, and their means are over the atoms. The mean bond length averages each kind of bond's median. The formation energy is from the elements' crystals, in the same build and at the same cutoff but on their own k-meshes, with no correction. The electrons' responses are plain r²SCAN's. ε∞ and the Born charges are by perturbation theory, on a shifted 2×2×2 mesh. The spectrum is the DFT code's, of independent electrons on a 2×2×2 mesh, with the empty bands raised by HSE06's shift. Tauc's line is fitted where α is 100,000 to 400,000 per cm. The index is at 1550 nm, from that spectrum alone. The index leaves out the defects' absorption, below the Tauc gap or under 0.25 eV in r²SCAN. From that cut up to the foot of the range of Tauc's fit, or to 0.2 eV above the cut if that is higher, ε₂ is capped by a curve of Tauc's form, (1 − cut/E)², which is scaled to meet the spectrum there, so that ε₂ falls to zero with no step. That shape is a choice. The cut, and the share of ε₂ that the cap keeps, are the whole glass's. A nearly gapless cell's index can be a fifth from the others'. In plain r²SCAN this cell's gap is 0.37 eV at Γ, but 0.27 eV on the spectrum's mesh, so a gap at Γ overstates its band gap.", "check_against_measurements": "None of these values has been checked against measurements.", "atoms_in_the_cell": {"Sb": 14, "Te": 86}, "density_g_per_cm3": 5.613, "youngs_modulus_gpa": null, "mean_coordination": 2.32, "mean_bond_length_angstrom": 2.836, "formation_energy_ev_per_atom": 0.081, "static_dielectric_constant": 33.356, "refractive_index": 4.772, "tauc_gap_ev": 0.637, "bulk_modulus_gpa": null, "shear_modulus_gpa": null, "electronic_dielectric_constant": 18.909, "hse06_gap_between_levels_at_gamma_ev": 0.615, "failures": [], "structure_relaxed_by_dft": {"cubic_cell_side_angstrom": 15.537, "positions_angstrom": {"Sb": [[6.569, 15.527, 11.368], [9.776, 12.554, 7.832], [11.562, 0.951, 10.588], [6.238, 4.437, 3.02], [11.356, 9.481, 11.225], [10.984, 3.87, 14.205], [2.526, 6.746, 5.562], [13.884, 0.812, 14.57], [1.318, 13.305, 13.907], [13.839, 6.011, 5.323], [7.342, 14.655, 3.012], [6.62, 9.109, 12.072], [0.969, 7.795, 2.079], [3.247, 4.63, 0.774]], "Te": [[7.3, 13.329, 6.19], [14.946, 2.161, 9.407], [1.859, 11.414, 10.186], [9.06, 2.16, 5.588], [2.022, 4.613, 7.89], [10.361, 6.654, 4.23], [0.123, 7.505, 9.888], [5.558, 11.868, 12.963], [12.101, 6.89, 7.437], [8.34, 12.049, 3.376], [4.255, 0.527, 13.299], [3.29, 13.263, 7.192], [5.802, 10.848, 6.527], [2.657, 7.444, 15.298], [1.391, 5.048, 10.559], [1.646, 3.226, 14.493], [0.48, 5.051, 2.603], [4.665, 12.502, 10.444], [1.712, 10.735, 12.816], [10.232, 10.248, 6.27], [9.123, 8.705, 8.316], [4.465, 14.352, 3.275], [7.683, 7.497, 4.029], [13.471, 10.14, 13.003], [11.855, 5.219, 1.028], [1.351, 11.57, 5.951], [6.493, 1.308, 15.384], [13.401, 3.824, 12.814], [3.566, 7.99, 3.165], [4.996, 1.973, 9.972], [0.236, 1.091, 11.837], [11.96, 12.223, 10.258], [13.98, 7.737, 14.255], [9.159, 0.04, 9.466], [5.291, 1.422, 5.35], [14.749, 4.483, 15.517], [7.509, 4.957, 0.45], [2.382, 14.889, 11.287], [12.328, 12.266, 4.429], [8.532, 3.798, 8.848], [1.766, 15.507, 7.727], [10.783, 3.733, 10.452], [15.255, 13.667, 2.262], [5.437, 4.175, 6.238], [11.084, 14.237, 5.966], [6.602, 10.44, 0.502], [13.036, 2.189, 3.925], [8.314, 6.89, 11.216], [13.15, 0.344, 8.318], [0.936, 7.236, 13.052], [5.003, 6.675, 9.021], [11.356, 1.434, 0.314], [7.708, 14.319, 0.272], [4.455, 2.235, 2.368], [4.036, 13.669, 14.92], [8.146, 1.607, 13.038], [10.521, 6.955, 12.868], [6.932, 10.391, 9.042], [6.514, 4.2, 10.738], [4.191, 7.677, 11.445], [11.529, 3.321, 5.948], [10.929, 7.808, 0.403], [3.621, 8.582, 7.42], [0.551, 0.41, 0.894], [14.398, 15.472, 4.825], [10.488, 15.006, 13.589], [1.473, 0.779, 5.107], [13.231, 6.155, 9.822], [5.354, 4.383, 14.323], [0.574, 11.569, 0.597], [9.433, 10.575, 12.988], [12.137, 12.944, 1.736], [15.272, 3.851, 6.481], [14.531, 11.956, 7.231], [8.622, 2.979, 2.961], [4.073, 11.635, 3.538], [13.042, 13.683, 14.122], [9.587, 11.636, 0.934], [0.08, 8.184, 5.55], [6.588, 8.087, 14.702], [11.735, 8.65, 3.029], [9.332, 13.103, 11.539], [14.457, 10.587, 9.669], [3.725, 10.931, 0.867], [7.407, 6.282, 6.483], [5.975, 15.359, 7.674]]}}, "notes_on_the_results": {"why_null": "Values of youngs_modulus_gpa, bulk_modulus_gpa and shear_modulus_gpa that aren't known to be sound are left out."}, "run_times": ["melt and quench on a learned NEP in LAMMPS, and an anneal on PET-MAD-S 1.6, of which only 4 hot melts are used here, 6 runs (100 atoms): 999 to 1,417 s each on 4 vCPUs (AMD EPYC).", "r²SCAN+rVV10 dynamics in the DFT code, for one of a quench's four stages, 16 runs (100 atoms): 174 to 280 s each on one H100.", "r²SCAN+rVV10 relaxation, 4 runs (100 atoms): 139 to 681 s each on 8 vCPUs (AMD EPYC, Intel Xeon).", "r²SCAN optical spectrum and HSE06 levels in the DFT code, 4 runs (100 atoms): 153 to 464 s each on 16 vCPUs (AMD EPYC, Intel Xeon).", "r²SCAN+rVV10 elastic constants in the DFT code, with the ions' moves proposed by the learned potential PET-MAD-S 1.6, 4 runs (100 atoms): 257 to 295 s each on 16 vCPUs (AMD EPYC).", "r²SCAN response to a field in the DFT code, 2 runs (100 atoms): 40 s each on one H100.", "r²SCAN+rVV10 force constants in the DFT code, along moves proposed by the learned potential PET-MAD-S 1.6, 2 runs (100 atoms): 194 to 216 s each on 16 vCPUs (Intel Xeon)."]}